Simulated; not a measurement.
{"formula": "Ti4NbRu", "space_group": "C2/m", "property": "magnetic ground state among collinear orders", "method": {"name": "r²SCAN", "program": "dft", "known_error": "On metals with no moment on V to Ni or in an f shell in our tests, it told rightly whether a magnet has a net moment or is an antiferromagnet in 4 of 7, gave moments to 7 of 18 that have no magnetic order, and made weak magnets' moments several times too large. Its competing phases and elements may have used any of our builds. Put on one zero, their energies agreed within 0.13 meV per atom in nine of ten, but about one magnetic run in fifty ended in another state."}, "notes": ["The moments are spins alone, and a site's is that within a sphere whose radius is about 0.4 of its atom's shortest bond.", "A label such as Ti1 counts that element's sites, in the structure's order.", "The polarisation is averaged over about 0.1 eV."], "caution": "Some of these results are doubtful; see the notes after them.", "values": {"magnetic_order": "ferromagnetic", "kind_of_order_is_decided_in_this_method": false, "net_moment_μB_per_formula_unit": 0.27, "magnetisation_T": 0.032, "site_moments_μB": {"Ti1": 0.11}, "spin_polarisation_at_fermi_level_percent": 3, "list_of_orders": [{"order": "parallel spins", "energy_meV_per_magnetic_atom": 0}, {"order": "no moments", "energy_meV_per_magnetic_atom": 0.4}]}, "structure": {"cell": {"a": 9.544, "b": 4.467, "c": 5.612, "beta": 125.23}, "sites": [["Ti", "4i", 0.3135, 0, 0.6722], ["Ti", "4i", 0.3438, 0, 0.1916], ["Nb", "2a", 0, 0, 0], ["Ru", "2c", 0, 0, 0.5]], "relaxed_in": "r²SCAN", "starting_structure": "a calculated one from the Alexandria database"}, "ground_state": {"method": "r²SCAN", "program": "dft", "energy_above_hull_meV_per_atom": 40}, "notes_on_the_results": {"notes": ["By their coarse meshes of k-points, the list's energies can be several meV off.", "The magnetic order is undecided, since the lowest states are too close to rank with confidence. The values are for one of them. DFT often gives a metal weak moments that the real one lacks, so this one's may not be real.", "This is the lowest state found from 11 collinear starts. The list's distances and energies, per magnetic atom, are from rougher runs with fewer k-points, on the structure relaxed from parallel spins. With the full k-points, and relaxed only where that promised a gain, the best other state lies 0.6 meV per magnetic atom higher. The atoms that count as magnetic here are half of the Ti."]}}